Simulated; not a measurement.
{"formula": "C12H13ClO", "space_group": "Cc", "property": "orbital make-up of the electronic states", "method": {"name": "r²SCAN+rVV10, with Löwdin's projections of the states", "program": "our DFT code", "known_error": "In our tests on 61 crystals, our DFT code and VASP agreed within 0.05 eV on a centre and 1 point on a share nine times in ten, but another choice of orbitals often changes a share by 10 to 60% of itself, and typically moves a centre by 0.1 eV, or by 0.3 for an early metal's d and 0.7 for a metal's p."}, "notes": ["Our DFT code projects the states on free atoms' orbitals, made orthogonal by Löwdin's method, and our own script averages over energy, so counts and shares are approximate.", "A shell's centre is the mean energy of the middle 80% of its filled states, over all its element's atoms, and its marks are the means around their 10% and 90% points. Its count includes its share of the bonds, so a formally empty shell has one too.", "What a shell has below the lowest energy that is counted, as in the 2s bands of N, O and F, is left out, so its count can be short.", "Energies are from the valence-band top, and states are counted down to −12 eV. A shell may have gaps between its marks, so its centre is a mean and needn't be a level. Weight in a distant band can pull a mark far out, and the centre too.", "The shares of the highest filled and the lowest empty state are means over any states that are degenerate with them. Those within 0.3 eV can differ, since a flatter band nearby can outweigh that state.", "The rest of the states lies in shells that aren't named, such as most elements' outer s, or in no orbital, as between the atoms.", "The remaining notes are on the crystal's structure and ground state.", "In a crystal of molecules, the gap in r²SCAN+rVV10 was typically 35 to 45% narrower than by G₀W₀ in our tests."], "values": {"filled_shells": {"C 2p": {"electrons_per_atom": 2.8, "centre_eV": -5.16, "lower_mark_eV": -9.2, "upper_mark_eV": -1.6}, "H 1s": {"electrons_per_atom": 0.7, "centre_eV": -5.59, "lower_mark_eV": -9.0, "upper_mark_eV": -3.3}, "O 2p": {"electrons_per_atom": 4.1, "centre_eV": -5.62, "lower_mark_eV": -9.4, "upper_mark_eV": -1.9}, "Cl 3p": {"electrons_per_atom": 5.1, "centre_eV": -3.8, "lower_mark_eV": -7.2, "upper_mark_eV": -2.1}}, "shares_within_0.3_eV_of_the_valence_band_top_percent": {"C 2p": 78, "O 2p": 12, "Cl 3p": 5, "H 1s": 2, "the rest": 3}, "shares_within_0.3_eV_of_the_conduction_band_bottom_percent": {"C 2p": 86, "O 2p": 4, "Cl 3p": 2, "H 1s": 2, "the rest": 6}, "shares_of_the_highest_filled_state_percent": {"C 2p": 77, "O 2p": 13, "Cl 3p": 5, "H 1s": 2, "the rest": 2}, "shares_of_the_lowest_empty_state_percent": {"C 2p": 86, "O 2p": 4, "H 1s": 2, "Cl 3p": 2, "the rest": 6}}, "structure": {"cell": {"a": 11.262, "b": 18.652, "c": 5.808, "beta": 119.13}, "sites": [["C", "4a", 0, 0.0656, 0], ["C", "4a", 0.0373, 0.1376, 0.6182], ["C", "4a", 0.0486, 0.3235, 0.7914], ["C", "4a", 0.0661, 0.4268, 0.5251], ["C", "4a", 0.1296, 0.0815, 0.0421], ["C", "4a", 0.1318, 0.3593, 0.6826], ["C", "4a", 0.1491, 0.1166, 0.8517], ["C", "4a", 0.221, 0.316, 0.619], ["C", "4a", 0.2877, 0.3536, 0.8349], ["C", "4a", 0.3469, 0.2418, 0.4995], ["C", "4a", 0.3884, 0.4138, 0.2641], ["C", "4a", 0.4047, 0.3767, 0.0708], ["H", "4a", 0.026, 0.3614, 0.909], ["H", "4a", 0.0526, 0.1654, 0.4709], ["H", "4a", 0.0431, 0.4649, 0.6411], ["H", "4a", 0.1017, 0.2776, 0.9147], ["H", "4a", 0.1329, 0.4528, 0.4636], ["H", "4a", 0.2512, 0.1266, 0.8858], ["H", "4a", 0.2866, 0.4254, 0.2296], ["H", "4a", 0.3273, 0.2046, 0.3415], ["H", "4a", 0.3955, 0.2139, 0.6889], ["H", "4a", 0.4108, 0.286, 0.5012], ["H", "4a", 0.4511, 0.1955, 0.1316], ["H", "4a", 0.4696, 0.0854, 0.8486], ["H", "4a", 0.4869, 0.4623, 0.6496], ["O", "4a", 0.2157, 0.2686, 0.4454], ["Cl", "4a", 0.27, 0.056, 0.3361]], "relaxed_in": "r²SCAN+rVV10", "starting_structure": "a measured one from the Crystallography Open Database"}, "ground_state": {"method": "r²SCAN+rVV10", "program": "our DFT code", "energy_above_hull_meV_per_atom": 256, "magnetic_order": "none"}, "run_times": {"this_property": ["Our DFT code, r²SCAN+rVV10 single point with density of states (54 atoms, 5×5×5 k-mesh, 10×10×10 k-mesh for the density of states): 3.5 min on 16 vCPUs (AMD EPYC)."]}}